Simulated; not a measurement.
{"formula": "TiCoNi2", "space_group": "I4/mmm", "property": "relaxed structure and formation energy", "method": {"name": "r²SCAN", "program": "dft", "known_error": "On magnetic metals in our tests, it missed measured formation enthalpies by 0.08 eV per atom and volumes by 2% on average. Its competing phases and elements may have used any of our builds. Put on one zero, their energies agreed within 0.13 meV per atom in nine of ten, but about one magnetic run in fifty ended in another state."}, "notes": ["A learned potential took the relaxation's first steps, and DFT finished it. No distortion of lower symmetry was looked for, except any that an order of spins or orbitals brings, so the crystal may be unstable against one.", "The hull is built from a list of measured and predicted phases of these elements, in the same method. Most of those were relaxed by a learned potential and then loosely by DFT, which in a few left the potential's cell as it was.", "In our tests the cohesive energies of 22 transition metals missed by 0.4 eV per atom on average, and a compound carries its elements' errors in proportion.", "The states at the Fermi level are averaged over about 0.1 eV.", "The formation energy is relative to ω-Ti (lower in r²SCAN than its usual form), ferromagnetic fcc Co (lower in r²SCAN than its usual form) and ferromagnetic fcc Ni.", "r²SCAN puts the magnetic metals Cr, Fe and Co too low in energy beside many of their compounds, so one that has been made can seem unstable, most of all where that element is among its competing phases. In our tests, the formation energies of CoSb, Co₂P, Zr₂Co, HfCo₂, FeGe, FeSi and Cr₃Si lay about 0.1 to 0.2 eV per atom above measured ones, but those of Pt's alloys with Cr or Fe (CrPt₃, FePt, FePt₃ and Fe₃Pt) lay about as far below.", "r²SCAN can give a metal moments that are too large, or that the real one lacks, and can choose the wrong order."], "structure": {"cell": {"a": 3.543, "c": 7.376}, "sites": [["Ti", "2a", 0, 0, 0], ["Co", "2b", 0, 0, 0.5], ["Ni", "4d", 0, 0.5, 0.25]], "relaxed_in": "r²SCAN", "before_relaxation": {"source": "a calculated one from the Alexandria database", "space_group": "I4/mmm", "cell": {"a": 3.564, "c": 7.44}, "sites": [["Ti", "2a", 0, 0, 0], ["Co", "2b", 0, 0, 0.5], ["Ni", "4d", 0, 0.5, 0.25]]}}, "values": {"formation_energy_eV_per_atom": -0.321, "energy_above_hull_meV_per_atom": 57, "cohesive_energy_eV_per_atom": 5.0, "band_gap_eV": 0.0, "states_at_fermi_level_per_eV_per_atom": 0.36, "unenhanced_sommerfeld_coefficient_mJ_per_K2_per_mol_of_atoms": 0.86, "density_g_per_cm3": 8.04, "volume_Å3_per_atom": 11.58, "magnetic_order": "ferromagnetic", "kind_of_order_is_decided_in_this_method": true, "net_moment_μB_per_formula_unit": 1.57, "dimensions_of_bonding": 3, "is_polar": false, "nearest_neighbours_Å": {"Ni–Ni": 2.51, "Ti–Co": 2.51}, "neighbours": {"Ti": "4 Co at 2.51 Å and 8 Ni at 2.56 Å [cuboctahedron]", "Co": "4 Ti at 2.51 Å and 8 Ni at 2.56 Å [cuboctahedron]", "Ni": "4 Ni at 2.51 Å, 4 Ti at 2.56 Å and 4 Co at 2.56 Å [cuboctahedron]"}, "shortest_distances_of_other_pairs_Å": {"Ti–Ti": 3.54, "Co–Co": 3.54}, "lowest_mixture_of_other_formulas": [{"formula": "TiNi3", "space_group": "P6_3/mmc", "share_of_atoms": 0.667, "formation_energy_eV_per_atom": -0.465, "structure_is_from": "the Materials Project"}, {"formula": "TiCo", "space_group": "Pm-3m", "share_of_atoms": 0.167, "formation_energy_eV_per_atom": -0.408, "structure_is_from": "the Materials Project"}, {"formula": "Co", "share_of_atoms": 0.167}], "energy_above_that_mixture_meV_per_atom": 57}, "notes_on_the_results": {"notes": ["Another structure of this formula, one from the Materials Project in space group Amm2, lies 25 meV per atom below the crystal. That structure has a formation energy of −0.345 eV per atom and 11.4 Å³ per atom, and is listed with 16 atoms in its primitive cell. On its own mesh of k-points, that structure's gap is zero in r²SCAN."]}, "run_times": {"relaxation_and_ground_state": ["The learned potential PET-OMat, first guess at the structure, which DFT may not use (4 atoms): 12 s on 4 vCPUs (AMD EPYC).", "r²SCAN single point (4 atoms, 200 k-points, spin-polarised): 9 s on 4 vCPUs (Intel Xeon).", "r²SCAN relaxation (4 atoms, 864 k-points, spin-polarised, 5 steps): 17 s on 4 vCPUs (Intel Xeon).", "r²SCAN relaxation, 4 runs (spin-polarised): from 17 s (8 atoms, 432 k-points, 6 steps) to 40 s (8 atoms, 480 k-points, 10 steps) on 16 vCPUs (Intel Xeon), summing to 1.9 min.", "r²SCAN single point, 11 runs: from 6 s (4 atoms, 864 k-points, spin-polarised, light settings) to 30 s (16 atoms, 200 k-points, spin-polarised, light settings) on 4 vCPUs (Intel Xeon), summing to 2.4 min.", "r²SCAN single point, 4 runs (spin-polarised): from 15 s (8 atoms, 500 k-points, light settings) to 36 s (8 atoms, 980 k-points) on 16 vCPUs (Intel Xeon), summing to 85 s.", "r²SCAN single point with band energies (4 atoms, 4,800 k-points, bands at 392 k-points, spin-polarised): 12 s on 16 vCPUs (Intel Xeon).", "Together these used 69 vCPU-minutes."]}}